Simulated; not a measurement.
{"material": "amorphous Si₅₈N₃₃O₉ at 2.595 g/cm³", "nominal_atomic_percent": {"N": 33.0, "O": 9.0, "Si": 58.0}, "how_its_cells_were_made": "Learned potentials (NEPs) cooled 6 melts of about 100 atoms (starting temperature 3400 to 4100 K) at 6.3 to 24 K/ps, at the stated density. Of several coolings of each, the amorphous one of lowest energy was annealed by the learned potential PET-MAD. The amorphous ones were 6 from NEP89. VASP, in r²SCAN+rVV10 without spin, then relaxed each glass's atoms at 0 K. Springs hindered gas molecules from forming while it was hot. The density is an input. So fast a quench leaves far more dangling bonds than a real film has, and the composition may really crystallise or unmix.", "cell": "Number 4 of 6. One cell's values scatter about the glass's.", "atoms_in_the_cell": {"N": 34, "O": 9, "Si": 59}, "structure": {"method": "A learned potential's quench, last relaxed in r²SCAN+rVV10 by our DFT code.", "cubic_cell_side_angstrom": 11.337, "positions_angstrom": {"N": [[4.33, 1.91, 7.97], [0.08, 4.2, 8.1], [9.71, 10.79, 10.29], [2.54, 7.17, 4.1], [6.61, 6.18, 9.44], [6.98, 9.58, 10.5], [2.82, 4.08, 7.46], [0.54, 4.49, 5.48], [8.21, 3.37, 0.31], [5.41, 10.95, 6.9], [1.36, 1.8, 8.47], [8.11, 10.69, 8.15], [7.05, 0.78, 0.06], [1.79, 6.52, 6.74], [8.68, 4.0, 7.18], [7.51, 4.43, 4.66], [10.1, 6.28, 6.92], [7.88, 11.22, 5.42], [2.5, 0.18, 6.4], [4.48, 6.43, 7.47], [6.28, 3.3, 9.67], [7.37, 6.47, 6.74], [6.08, 8.59, 7.92], [3.47, 8.88, 6.55], [10.95, 3.14, 10.6], [9.84, 1.74, 8.47], [7.13, 1.76, 7.42], [9.29, 8.85, 6.15], [11.14, 10.71, 7.74], [8.59, 7.92, 8.75], [0.89, 9.05, 5.68], [3.96, 4.89, 5.14], [9.34, 5.29, 9.65], [5.82, 4.13, 7.04]], "O": [[2.66, 7.91, 8.94], [1.07, 9.28, 10.34], [3.96, 9.61, 10.34], [8.82, 9.14, 3.57], [10.97, 10.19, 2.86], [2.39, 10.7, 8.78], [0.57, 11.06, 0.66], [10.5, 11.2, 5.28], [8.66, 10.5, 1.38]], "Si": [[2.82, 10.36, 3.27], [4.19, 0.83, 6.6], [2.94, 3.33, 10.79], [5.94, 8.95, 4.39], [0.77, 11.21, 2.3], [6.84, 2.46, 11.11], [3.65, 4.37, 2.08], [10.25, 7.99, 0.64], [2.89, 2.72, 8.55], [1.15, 3.71, 4.04], [4.27, 4.86, 6.81], [5.13, 11.04, 3.28], [7.23, 4.57, 1.27], [5.32, 9.5, 11.27], [8.12, 9.53, 4.98], [3.07, 7.44, 7.45], [1.2, 7.34, 5.29], [5.16, 9.27, 6.59], [9.33, 2.38, 3.4], [1.33, 4.82, 7.01], [9.26, 0.96, 5.27], [8.15, 10.78, 11.19], [11.26, 2.67, 8.94], [0.85, 3.1, 0.51], [1.26, 4.85, 1.96], [5.54, 0.26, 0.99], [5.05, 1.76, 4.51], [11.11, 9.97, 11.05], [5.89, 2.75, 8.09], [2.43, 9.94, 5.6], [10.71, 5.83, 5.29], [2.53, 9.36, 9.64], [6.93, 3.2, 3.53], [3.91, 6.1, 3.94], [8.25, 6.64, 9.92], [3.94, 5.49, 0.03], [7.33, 4.77, 6.36], [0.18, 2.08, 2.58], [8.78, 2.29, 7.2], [9.63, 9.49, 2.25], [1.41, 0.19, 7.81], [9.14, 4.67, 3.91], [8.85, 7.44, 7.08], [4.46, 7.6, 1.21], [2.53, 8.14, 2.57], [9.62, 4.2, 11.04], [9.71, 11.31, 8.64], [7.43, 9.23, 8.85], [5.92, 6.96, 2.96], [7.07, 0.12, 6.95], [9.66, 5.55, 1.72], [9.88, 4.96, 8.02], [5.97, 4.91, 10.43], [8.05, 7.12, 0.91], [0.71, 7.04, 1.59], [4.64, 2.49, 0.87], [10.77, 9.86, 6.22], [3.48, 3.47, 4.23], [6.1, 6.85, 7.92]]}}, "density": {"method": "It's an input.", "g_per_cm3": 2.59}, "pressure": {"method": "The static pressure at that density, in r²SCAN+rVV10 by our DFT code.", "known_error": "It was within 1.5 GPa of VASP's in 19 films. It depends on the quench, and isn't a prediction of a deposited film's stress.", "gpa": -3.0}, "thermal_conductivity": {"method": "Calculated by the harmonic theory of Allen and Feldman, in r²SCAN+rVV10 without spin, by our plane-wave PAW DFT code. That relaxed the cell's atoms again at its volume, to 0.003 eV/Å, and found its force constants by perturbation theory, at 500 eV and the k-point (¼, ¼, ¼). They were interpolated to 4×4×4 wavevectors. The long-ranged forces of the Born charges are left out in this cell, and the levels there are smeared by 0.05 eV. A mode's diffusivity sums its couplings to the others by the heat flux, and we gave that sum's delta function a Gaussian's standard deviation of 1.4 meV, which is four spacings of the lower half of the modes. The modes have Bose–Einstein statistics, and the structure is frozen at every temperature. Anharmonicity, the long free paths of sound waves, any electrons' heat and a film's interfaces are left out.", "known_error": "It failed its check, and can read far too low. For 17 films of silicon nitride, silicon and carbon at room temperature, it gave a median 0.7 of the measured value, and 0.4 to 1.0 for eight in ten. It told them apart no better than one constant does. Hydrogenated silicon came out at a third of the measured value, and a bulk diamond-like carbon at under a tenth. Three carbon films read 0.8 to 1.5 at room temperature, and 0.4 to 0.9 at 100 K.", "cautions": ["Some of these results are doubtful; see the notes after them."], "at_300_k_w_per_m_k": 0.966, "along_x_y_and_z_at_300_k_w_per_m_k": [1.07, 1.06, 0.761], "by_temperature_w_per_m_k": {"100 K": 0.438, "150 K": 0.652, "200 K": 0.798, "250 K": 0.897, "300 K": 0.966, "400 K": 1.05, "500 K": 1.1, "600 K": 1.13}, "notes_on_the_results": {"cautions": ["In this cell, halving or doubling the Gaussian changes the value at 100 K by 11%.", "Its response to a field was very uneven, or off by over 10% by the program's estimate, so it was run again without the field."]}}, "run_times": ["r²SCAN+rVV10 relaxation, perturbation theory with a field and Allen–Feldman sums in our DFT code (102 atoms): 782 s on 16 vCPUs (AMD EPYC).", "r²SCAN+rVV10 relaxation, perturbation theory and Allen–Feldman sums in our DFT code (102 atoms): 599 s on 16 vCPUs (AMD EPYC)."]}